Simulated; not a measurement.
{"material": "3 layers of BN, stacked as Ab Ca Ab, with added electrons or holes", "series": ["3 layers of BN, stacked as Ab Ca Ab: the density of added electrons changes"], "method": "Plane-wave PAW DFT in VASP, for free-standing layers, in r²SCAN+rVV10, rev-vdW-DF2, rev-vdW-DF2 with spin–orbit coupling and LDA at 550 eV and 36×36 k-points. Each method's structures were relaxed with no field or carriers, and their atoms are held, so only the electrons respond. Electrons are added, or for a negative density taken away, with Fermi–Dirac fillings at 300 K and a truncated Coulomb interaction. So their field is the same on both sides, as between two distant, equal gates. A point is null where that field would pull the electrons out into the vacuum. Energies are the electrons' free energies. There is no magnetism, and spin–orbit coupling only where it's named, though it can decide which valleys the carriers fill. VASP's BRMIX warning comes at the first mixing, since the runs start from neutral atoms. With added holes, the band edge is also sought between the k-points, every 0.02 Å⁻¹ along the lines of symmetry. Each layer's type of structure is assumed, and it may never have been made in that form. The FFT grids are set by hand, so that compared runs share them, and VASP warns wherever one is under its accurate size.", "definitions": "A stacking's letters are its planes' sites from the bottom, with capitals for the anions and a space between layers. The potential's step is the electrostatic potential in the vacuum above less that below, and so is positive where the dipole points up. With carriers, each side's sloping potential is carried on to the plane midway between the outermost atoms. Each list runs over the stated points.", "known_errors": ["Against measurements, r²SCAN+rVV10's mean absolute error, as a share of their mean, is 38% for the steps of MoS₂'s and WSe₂'s bilayers with up to 5×10¹² carriers/cm² (Deb et al., arXiv:2206.12215; 9 values, mostly too high; 82% in changes between like cases, with 8 of 13 the right way; mark missed). The marks are our own, and were set beforehand. In rev-vdW-DF2 with spin–orbit coupling the error is 52%, with 13 of those changes the right way. Those devices had one gate, where this calculation has two, and their authors warn that the probe underestimates the step under a gate.", "With the atoms held, the lattice's own response is missing."], "added_electrons_1e13_per_cm2": [-3, -1, -0.3, 0], "stack": {"potential's_step_mV": {"r²SCAN+rVV10": [0.0, 0.0, 0.0, 0.0], "rev-vdW-DF2": [0.0, 0.0, 0.0, 0.0], "rev-vdW-DF2 with spin–orbit coupling": [0.0, 0.0, 0.0, 0.0], "LDA": [0.0, 0.0, 0.0, 0.0]}, "carriers'_share_on_each_layer_from_the_bottom": {"r²SCAN+rVV10": [[0.32, 0.35, 0.32], [0.22, 0.56, 0.22], [0.16, 0.69, 0.16], null], "rev-vdW-DF2": [[0.31, 0.39, 0.31], [0.2, 0.61, 0.2], [0.14, 0.72, 0.14], null], "rev-vdW-DF2 with spin–orbit coupling": [[0.31, 0.39, 0.31], [0.2, 0.61, 0.2], [0.14, 0.72, 0.14], null], "LDA": [[0.28, 0.43, 0.28], [0.18, 0.65, 0.18], [0.13, 0.75, 0.13], null]}, "Fermi_level_over_the_carriers'_band_edge_meV": {"r²SCAN+rVV10": [10.0, 44.0, 75.0, null], "rev-vdW-DF2": [12.0, 43.0, 75.0, null], "rev-vdW-DF2 with spin–orbit coupling": [12.0, 43.0, 75.0, null], "LDA": [14.0, 43.0, 74.0, null]}}, "r²SCAN+rVV10_structure_of_the_stack": {"cell_A": [[2.1632, -1.2489, 0.0], [2.1632, 1.2489, 0.0], [0.0, 0.0, 21.0]], "fractional_positions": {"N": "0.0000 0.0000 0.3439; 0.6667 0.6667 0.5000; 0.0000 0.0000 0.6561", "B": "0.3333 0.3333 0.3439; 0.0000 0.0000 0.5000; 0.3333 0.3333 0.6561"}}, "run_times": ["r²SCAN+rVV10 relaxation in VASP, 3 runs (2 to 6 atoms): 38 to 208 s each on 8 vCPUs (AMD EPYC).", "r²SCAN+rVV10 single point and bands with carriers in VASP, 3 runs (6 atoms): 146 to 194 s each on 32 vCPUs (AMD EPYC, Intel Xeon).", "r²SCAN+rVV10 single point with carriers in VASP (6 atoms): 163 s on 32 vCPUs (AMD EPYC).", "rev-vdW-DF2 relaxation in VASP, 2 runs (2 to 6 atoms): 56 to 138 s each on 8 vCPUs (AMD EPYC).", "rev-vdW-DF2 single point and bands with carriers in VASP, 3 runs (6 atoms): 74 to 99 s each on 32 vCPUs (AMD EPYC, Intel Xeon).", "rev-vdW-DF2 single point with carriers in VASP (6 atoms): 74 s on 32 vCPUs (AMD EPYC).", "rev-vdW-DF2 single point and bands with carriers and spin–orbit coupling in VASP, 3 runs (6 atoms): 380 to 512 s each on 32 vCPUs (AMD EPYC, Intel Xeon).", "rev-vdW-DF2 single point with carriers and spin–orbit coupling in VASP (6 atoms): 397 s on 32 vCPUs (AMD EPYC).", "LDA relaxation in VASP, 2 runs (2 to 6 atoms): 17 to 68 s each on 8 vCPUs (AMD EPYC).", "LDA single point and bands with carriers in VASP, 3 runs (6 atoms): 82 to 129 s each on 32 vCPUs (AMD EPYC, Intel Xeon).", "LDA single point with carriers in VASP (6 atoms): 56 s on 32 vCPUs (Intel Xeon)."]}